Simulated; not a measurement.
{"formula": "Ag2HgZnF6", "space_group": "P2_1/c", "property": "relaxed structure and formation energy", "method": {"name": "r²SCAN", "program": "dft", "known_error": "On oxides and halides in our tests, it missed measured formation enthalpies by 0.07 eV per atom and volumes by 1% on average. Its competing phases and elements may have used any of our builds. Put on one zero, their energies agreed within 0.13 meV per atom in nine of ten, but about one magnetic run in fifty ended in another state."}, "notes": ["A learned potential took the relaxation's first steps, and DFT finished it. No distortion of lower symmetry was looked for, except any that an order of spins or orbitals brings, so the crystal may be unstable against one.", "The values with spin–orbit coupling rest on a further run, with no atom moved. All the others leave it out.", "The hull is built from a list of measured and predicted phases of these elements, in the same method. Most of those were relaxed by a learned potential and then loosely by DFT, which in a few left the potential's cell as it was.", "In our tests the cohesive energies of 22 transition metals missed by 0.4 eV per atom on average, and a compound carries its elements' errors in proportion.", "A label such as F1 counts that element's sites, in the structure's order.", "Our list of phases has no other structure of this formula, so none was compared.", "r²SCAN puts Cu's and Ag's filled d levels too high, so such a compound's gap is typically 1 to 2 eV too narrow, and can close."], "structure": {"cell": {"a": 5.75, "b": 5.891, "c": 10.041, "beta": 125.04}, "sites": [["Ag", "4e", 0.2289, 0.0652, 0.7495], ["Hg", "2a", 0, 0, 0], ["Zn", "2d", 0.5, 0, 0.5], ["F", "4e", 0.1532, 0.1831, 0.4389], ["F", "4e", 0.2674, 0.7129, 0.4403], ["F", "4e", 0.3859, 0.0362, 0.2693]], "relaxed_in": "r²SCAN", "before_relaxation": {"source": "a calculated one from the Alexandria database", "space_group": "P2_1/c", "cell": {"a": 5.84, "b": 6.011, "c": 10.251, "beta": 124.7}, "sites": [["Ag", "4e", 0.2283, 0.0657, 0.7478], ["Hg", "2a", 0, 0, 0], ["Zn", "2d", 0.5, 0, 0.5], ["F", "4e", 0.1536, 0.1859, 0.4387], ["F", "4e", 0.2609, 0.7152, 0.4368], ["F", "4e", 0.3894, 0.042, 0.2703]]}}, "values": {"formation_energy_eV_per_atom": -1.711, "energy_above_hull_meV_per_atom": 20, "cohesive_energy_eV_per_atom": 3.01, "band_gap_eV": 0.9, "gap_is_direct": false, "least_direct_gap_eV": 0.95, "density_g_per_cm3": 7.1, "volume_Å3_per_atom": 13.92, "magnetic_order": "none", "formation_energy_with_spin_orbit_eV_per_atom": -1.702, "band_gap_with_spin_orbit_eV": 0.82, "least_direct_gap_with_spin_orbit_eV": 0.86, "dimensions_of_bonding": 3, "is_polar": false, "nearest_neighbours_Å": {"Zn–F": 2.02, "Hg–F": 2.29, "Ag–F": 2.4}, "neighbours": {"Ag": "8 F at 2.40 to 2.97 Å [1 more F at 3.48 Å]", "Hg": "6 F (2 at 2.29, 2 at 2.31 and 2 at 2.32 Å) [HgF₆ octahedron]", "Zn": "6 F (4 at 2.02 and 2 at 2.03 Å) [ZnF₆ octahedron]", "F1": "1 Zn at 2.03 Å, 1 Hg at 2.29 Å and 2 Ag at 2.40 and 2.64 Å", "F2": "1 Zn at 2.02 Å, 1 Hg at 2.31 Å and 3 Ag (1 at 2.43, 1 at 2.69 and 1 at 2.91 Å)", "F3": "1 Zn at 2.02 Å, 1 Hg at 2.32 Å and 2 Ag at 2.40 and 2.48 Å"}, "shortest_distances_of_other_pairs_Å": {"Ag–Hg": 3.28, "Ag–Zn": 3.29, "Ag–Ag": 3.95}, "lowest_mixture_of_other_formulas": [{"formula": "Ag2ZnF4", "space_group": "Pbam", "share_of_atoms": 0.7, "formation_energy_eV_per_atom": -1.78, "structure_is_from": "OQMD"}, {"formula": "HgF2", "space_group": "Fm-3m", "share_of_atoms": 0.3, "formation_energy_eV_per_atom": -1.614, "structure_is_from": "the Materials Project"}], "energy_above_that_mixture_meV_per_atom": 20}, "notes_on_the_results": {"notes": ["Through its 8 F, Ag shares faces with 1 Hg and 1 Zn, edges with 4 Ag, 2 Hg and 2 Zn, and corners with 6 Ag, 1 Hg and 1 Zn. Through its 6 F, Hg shares faces with 2 Ag, edges with 4 Ag, and corners with 2 Ag and 6 Zn. Through its 6 F, Zn shares faces with 2 Ag, edges with 4 Ag, and corners with 2 Ag and 6 Hg.", "The formation energy is relative to fcc Ag, solid Hg, hcp Zn and F₂ molecules.", "No lower state came from starting with parallel or opposed spins.", "The band gap is indirect, from the zone-boundary point k = (0.5, 0, −1) to Γ. The least direct gap lies at Γ. Here k is in the reciprocal axes of the conventional cell."]}, "run_times": {"relaxation_and_ground_state": ["The learned potential PET-MAD, first guess at the structure, which DFT may not use (20 atoms): 20 s on 4 vCPUs (AMD EPYC).", "r²SCAN single point, 3 runs (20 atoms): from 22 s (36 k-points, spin-polarised) to 25 s (48 k-points) on 4 vCPUs (Intel Xeon), summing to 72 s.", "r²SCAN single point, 3 runs (20 atoms): from 5 s (150 k-points) to 20 s (192 k-points) on 16 vCPUs, summing to 41 s.", "r²SCAN relaxation (20 atoms, 72 k-points, 5 steps): 18 s on 16 vCPUs (Intel Xeon).", "r²SCAN single point with band energies, 2 runs (20 atoms, 90 k-points): 15 s (bands at 20 k-points) and 50 s (bands at 161 k-points) on 16 vCPUs (Intel Xeon).", "r²SCAN+SOC single point with band energies (20 atoms, 48 k-points, bands at 14 k-points): 11 s on 16 vCPUs (AMD EPYC).", "Together these used 42 vCPU-minutes."]}}